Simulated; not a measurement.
{"formula": "La5Ir19P12", "space_group": "P-62m", "property": "orbital make-up of the electronic states", "method": {"name": "r²SCAN, with Löwdin's projections of the states", "program": "our DFT code", "known_error": "In our tests on 61 crystals, our DFT code and VASP agreed within 0.05 eV on a centre and 1 point on a share nine times in ten, but another choice of orbitals often changes a share by 10 to 60% of itself, and typically moves a centre by 0.1 eV, or by 0.3 for an early metal's d and 0.7 for a metal's p."}, "notes": ["Our DFT code projects the states on free atoms' orbitals, made orthogonal by Löwdin's method, and our own script averages over energy, so counts and shares are approximate.", "A shell's centre is the mean energy of the middle 80% of its filled states, over all its element's atoms, and its marks are the means around their 10% and 90% points. Its count includes its share of the bonds, so a formally empty shell has one too.", "Energies are from the Fermi level, and states are counted down to −12 eV, or −17 for La 5d and P 3p. A shell may have gaps between its marks, so its centre is a mean and needn't be a level. Weight in a distant band can pull a mark far out, and the centre too.", "Densities of states are of both spins, and are converged to about 5%, except beside narrow peaks and in dips. Those at the Fermi level are averaged over about 0.1 eV, so beside a steep edge they take in its tail.", "The rest of the states lies in shells that aren't named, such as most elements' outer s, or in no orbital, as between the atoms. Most metals' empty p shells aren't projected on, so their neighbours' counts and shares take in part of that weight.", "The d shell of La is wide enough to take in part of the neighbours' states, so its weight in the filled states and at the Fermi level can be too high.", "The f shell of La is empty in the free atom, so its count is mixed in from other states, and its weight in the filled states and at the Fermi level depends much on the projection.", "These states are calculated without spin–orbit coupling, which would split Ir 5d."], "values": {"filled_shells": {"La 5d": {"electrons_per_atom": 2.4, "centre_eV": -3.93, "lower_mark_eV": null, "upper_mark_eV": -0.8}, "La 4f": {"electrons_per_atom": 0.3, "centre_eV": -2.7, "lower_mark_eV": -6.2, "upper_mark_eV": -0.5}, "Ir 5d": {"electrons_per_atom": 7.8, "centre_eV": -3.95, "lower_mark_eV": -6.9, "upper_mark_eV": -1.7}, "P 3p": {"electrons_per_atom": 3.4, "centre_eV": -6.2, "lower_mark_eV": -8.3, "upper_mark_eV": -2.2}}, "states_at_the_fermi_level_per_eV_per_atom": 0.4, "mean_states_per_eV_per_atom_in_ranges_from_the_fermi_level": {"−1.5 to 0 eV": 0.32, "−0.3 to 0 eV": 0.29, "0 to 0.3 eV": 0.77, "0 to 1.5 eV": 0.59}, "shares_at_the_fermi_level_percent": {"Ir 5d": 65, "La 5d": 12, "P 3p": 12, "La 4f": 2, "the rest": 9}, "states_at_the_fermi_level_per_eV_per_atom_of_its_element": {"La 5d": 0.36, "La 4f": 0.047, "Ir 5d": 0.49, "P 3p": 0.14}}, "structure": {"cell": {"a": 12.77, "c": 4.032}, "sites": [["La", "2c", "1/3", "2/3", 0], ["La", "3g", 0.1855, 0, 0.5], ["Ir", "1a", 0, 0, 0], ["Ir", "3f", 0.5383, 0, 0], ["Ir", "3g", 0.7131, 0, 0.5], ["Ir", "6j", 0.181, 0.8015, 0], ["Ir", "6k", 0.129, 0.4925, 0.5], ["P", "3f", 0.3625, 0, 0], ["P", "3f", 0.8177, 0, 0], ["P", "6k", 0.1707, 0.6906, 0.5]], "relaxed_in": "r²SCAN", "starting_structure": "a calculated one from the Materials Project"}, "ground_state": {"method": "r²SCAN", "program": "our DFT code", "energy_above_hull_meV_per_atom": 42, "magnetic_order": "none"}, "notes_on_the_results": {"notes": ["Part of La 5d lies far down, among the s bands, which pull its lower mark down to −10.1 eV, so that isn't given as a value.", "Within 1.5 eV of the Fermi level the density of states, per eV and atom and averaged over about 0.1 eV, is highest (0.89) at +0.15 eV. It stays above half of that from +0.03 to +1.28 eV. Within 1.5 eV of the Fermi level it is lowest (0.19) at −0.85 eV."]}, "run_times": {"this_property": ["Our DFT code, r²SCAN single point with density of states (36 atoms, 144 k-points, 576-point k-mesh for the density of states): 4.0 min on 16 vCPUs (AMD EPYC)."]}}